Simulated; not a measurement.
{"formula": "Y3Pt5", "space_group": "Cmcm", "property": "electric field gradients and quadrupole couplings", "method": {"name": "r²SCAN", "program": "dft", "known_error": "These runs use's own PAW data, which differ from the ground state's."}, "notes": ["The gradients are for atoms at rest. Vzz is the tensor's principal value of largest size. A site's number counts its element's sites in the structure's order.", "Spin–orbit coupling is left out, which can move the gradients at and beside Pt. In our tests it moved some heavy elements' by next to nothing, and Bi's in Bi₂Se₃ by over half."], "caution": "Some of these results are doubtful; see the notes after them.", "values": {"sites": {"Y1": {"Vzz_1e21_V_per_m2": 3.57, "asymmetry": 0.29}, "Y2": {"Vzz_1e21_V_per_m2": -3.1, "asymmetry": 0.99}, "Pt1": {"Vzz_1e21_V_per_m2": 12.4, "asymmetry": 0.45, "Vzz_axis": "along c"}, "Pt2": {"Vzz_1e21_V_per_m2": -24.6, "asymmetry": 0.56, "Vzz_axis": "towards a neighbouring Pt"}, "Pt3": {"Vzz_1e21_V_per_m2": -21.1, "asymmetry": 0.36, "Vzz_axis": "towards a neighbouring Pt"}}}, "structure": {"cell": {"a": 9.11, "b": 7.145, "c": 9.678}, "sites": [["Y", "4c", 0, 0.1248, 0.25], ["Y", "8e", 0.2981, 0, 0], ["Pt", "4c", 0, 0.5292, 0.25], ["Pt", "8f", 0, 0.1803, 0.5501], ["Pt", "8g", 0.225, 0.7859, 0.25]], "relaxed_in": "r²SCAN", "starting_structure": "a calculated one from the Alexandria database"}, "ground_state": {"method": "r²SCAN", "program": "dft", "energy_above_hull_meV_per_atom": 9, "magnetic_order": "none"}, "notes_on_the_results": {"notes": ["By Löwdin's projections in the DFT code, Pt1's d orbitals hold 9.01 electrons, and dxy + dx²−y² − (dxz + dyz)/2 − dz² is −0.05, with z along the axis of Vzz; Pt2's d orbitals hold 9.10 electrons, and dxy + dx²−y² − (dxz + dyz)/2 − dz² is +0.06, with z along the axis of Vzz; Pt3's d orbitals hold 9.08 electrons, and dxy + dx²−y² − (dxz + dyz)/2 − dz² is +0.07, with z along the axis of Vzz. These counts move charge from anions to cations, so they compare only between sites with like neighbours, and to about 0.03 electron. A positive imbalance makes Vzz more positive, but uneven p orbitals, which aren't counted, often outweigh it.", "The gradient at Pt1, Pt2 and Pt3 is what is left of large parts that cancel.", "At Y1 and Y2, a coarser mesh of k-points may change the gradient by up to a quarter, or by 0.04 × 10²¹ V/m² where it is small.", "We haven't compared a gradient at Pt1, Pt2 and Pt3 with measurement, so the known error doesn't cover it.", "Where the asymmetry is near 1, Vzz's sign and axis say little."]}, "run_times": {"this_property": ["r²SCAN single point with electric field gradients (16 atoms, 648 k-points): 1.8 min on 4 vCPUs (Intel Xeon).", "r²SCAN single point with electric field gradients on a coarser k-mesh as a check (16 atoms, 294 k-points): 68 s on 4 vCPUs (Intel Xeon).", "r²SCAN single point (16 atoms, 294 k-points): 21 s on 16 vCPUs (AMD EPYC).", "Together these used 17 vCPU-minutes."]}}